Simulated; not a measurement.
{"formula": "BiCuSCl2", "space_group": "Cmcm", "property": "point defect", "of": {"defect": "Cl vacancy"}, "method": {"name": "r²SCAN supercell at one k-point, searched from several starting structures in PBEsol, corrected for its size, and set against HSE06's band edges", "program": "VASP 6.6.1, with our DFT code for the band edges and the permittivity, and pydefect 0.10.1 for the correction", "known_error": "Seven anion vacancies' levels were 0.6 eV from measured ones on average; formation energies were 0.5 eV off for Schottky and Frenkel pairs, nearly all in halides, and a like calculation of neutral oxygen vacancies was 0.8 eV off."}, "notes": ["The band edges are HSE06's, by our DFT code, 1.6 eV apart. Aligned by the mean electrostatic potential, HSE06's valence-band top lies 0.82 eV below r²SCAN's, and its conduction-band bottom 0.06 eV above r²SCAN's, whose gap is 0.75 eV with the supercell's settings. These values leave out spin–orbit coupling, which narrows the ground state's gap by 0.32 eV. Unless it is said below, a deep level stays put while those edges move, so its depth changes by that edge's shift.", "The remaining notes are on the crystal's structure and ground state.", "r²SCAN binds monovalent Cu in halides too weakly against divalent Cu and the metal, by 0.3 to 0.5 eV for each Cu atom in our tests against measurement. So it makes the real CuCl, CuBr and CuI unstable, and halides with less Cu too stable.", "The ground state's two gaps alone don't show whether spin–orbit coupling has inverted the bands.", "r²SCAN puts Cu's and Ag's filled d levels too high, so such a compound's gap is typically 1 to 2 eV too narrow, and can close.", "With spin–orbit coupling a gap in r²SCAN is usually too narrow, unless the bands are inverted, so it needn't be nearer the real one than the gap without."], "caution": "Some of these results are doubtful; see the notes after them.", "values": {"stable_charges": null, "transition_levels": null, "formation_energy_with_fermi_level_at_valence_band_top_eV": null, "formation_energy_with_fermi_level_in_mid_gap_eV": null}, "structure": {"cell": {"a": 4.04, "b": 12.805, "c": 8.482}, "sites": [["Bi", "4c", 0, 0.2971, 0.25], ["Cu", "4a", 0, 0, 0], ["S", "4c", 0, 0.9365, 0.25], ["Cl", "8f", 0, 0.3527, 0.5623]], "relaxed_in": "r²SCAN", "starting_structure": "a measured one from the Crystallography Open Database"}, "ground_state": {"method": "r²SCAN", "program": "our DFT code", "energy_above_hull_meV_per_atom": 31, "magnetic_order": "none"}, "notes_on_the_results": {"notes": ["By its imaginary polar vibration the perfect crystal would distort at 0 K, and these numbers are for the undistorted form.", "Charges from +1 to −1 were calculated, in a supercell of 50 atoms whose images lie 10.8 Å apart. There, at one mean-value k-point, away from Γ, VASP relaxed eight defect structures with PBEsol, and then, with r²SCAN, the best at each charge that the defect held. A relaxation stops, often at its first step in the second functional, once it is predicted to gain under 4 meV more in the first or 8 meV in the second, and that gain is counted. One that runs out of steps may have up to 50 meV left. The size correction (after Kumagai and Oba) uses a static permittivity taken as 44 to 169 by axis. In our DFT code's perturbation theory with r²SCAN a polar vibration is imaginary, at 44i cm⁻¹, so the crystal has no static permittivity of its own, and that vibration is taken as real and very soft.", "The defect's levels aren't settled, since the perfect crystal itself gains by the distortion that the defect sets off.", "What follows is what came out all the same, and none of it is settled. Started from the distortion around one of the defect's states, the perfect supercell falls by 0.11 eV in PBEsol, and each state's energy may hold a gain of that kind. As the Fermi level rises through the gap, the defect's charge goes from +1 to −1. (+1/−1) isn't settled: at a charge of 0, not every starting structure settled in the search for a distortion that traps its electron. Whatever that state's energy, the charges +1 and −1 cross 1.16 eV above the valence-band top and 0.47 eV below the conduction-band bottom, so the donor level is at least that deep. The charge of −1 may not be stable at all, since the state at a charge of 0 may lie lower.", "At a charge of +1, its 3 nearest Bi (at first 2.74 to 3.21 Å away) move about 0.15 Å outwards, its 2 nearest Cu (at first 2.81 Å away) move about 0.25 Å outwards, and its nearest Cl (at first 3.18 Å away) moves about 0.2 Å inwards. At a charge of −1, its 3 nearest Bi (at first 2.74 to 3.21 Å away) move by up to 0.1 Å outwards and 0.9 Å inwards, its 2 nearest Cu (at first 2.81 Å away) move about 0.65 Å inwards, and its nearest Cl (at first 3.18 Å away) moves about 0.1 Å inwards.", "Formation energy, not settled: 0.48 eV with the Fermi level in mid-gap (−0.34 eV at the valence-band top and 0.35 eV at the conduction-band bottom), under the conditions of growth that favour the defect most, with a chemical potential, counted from the element at 0 K, of −1.46 eV for Cl, in equilibrium with elemental Cu, solid BiCl₃ from our own calculations, solid Cu₃S₂ (structure by analogy) and solid BiSCl from the Materials Project. Where the energy is below zero, the defect would form until it had moved the Fermi level. These energies put the crystal 31 meV per atom above its competing phases of other formulas, so it is taken as level with them, which narrows the chemical potentials' range or fixes them.", "Not every starting structure settled in the search for a distortion that traps an electron at a charge of +1, so a lower state at a charge of 0 may have been missed.", "These further numbers aren't settled. By r²SCAN's own states, at +1, 0 and −1, (+1/0) lies 0.19 eV inside the conduction band. At a charge of 0 the search for a trapped electron found one that is bound by 0.13 eV, but its level reached the gap's other edge, where this method can't follow it. The distortion that traps the electron costs 0.86 eV, so that its light would peak at 0.64 eV."]}, "run_times": {"this_property": ["Our DFT code, r²SCAN single point (10 atoms, 162 k-points): 26 s on 4 vCPUs (AMD EPYC).", "Our DFT code, HSE06 single point with band energies (10 atoms, 96 k-points, bands at 1 k-point): 1.9 min on 16 vCPUs (Intel Xeon).", "Our DFT code, r²SCAN single point with band energies (10 atoms, 96 k-points, bands at 4 k-points): 13 s on 4 vCPUs (Intel Xeon).", "Our DFT code, r²SCAN DFPT Γ-point phonons, permittivity and Born charges with their ground state (10 atoms, 162 k-points, further k-points of its own for the field's response): 4.1 min on 4 vCPUs (AMD EPYC).", "pydefect, finite-size charge corrections, 11 runs: 2 to 4 s each on 4 vCPUs, summing to 27 s.", "Its runs, timed or not, include those on the perfect crystal, and any on an element, but not those behind its hull of competing phases."]}}